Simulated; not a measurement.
{"material": "amorphous Ge₃₀Sb₁₆Te₄₈Se₆", "family": "selector and phase-change alloys", "design": {"base": "Te", "second": "Sb", "second_percent": 16, "third": "Ge", "third_percent": 30, "fourth": "Se", "fourth_percent": 6}, "nominal_atomic_percent": {"Ge": 30.0, "Sb": 16.0, "Se": 6.0, "Te": 48.0}, "method": "One cell of this glass, which learned potentials quenched from the melt and DFT then relaxed. One cell's values scatter about the glass's. The melts were cooled under a load, which was chosen to bring six trial glasses near their measured densities. So fast a quench leaves more disorder than a real glass has, and the composition may really crystallise or unmix. VASP then calculated the cells in r²SCAN+rVV10 at one k-point, without spin. A cell counts as relaxed if no force is over 0.15 eV/Å. A learned potential proposes how the ions follow a strain or a field, and directions in which it slides are pinned. That can leave one cell's modulus a fifth too high. The moduli are Voigt's averages, an upper bound. Neighbours are counted within 0.4 Å of the sum of their covalent radii but not across four-membered rings, and their means are over the atoms. The mean bond length averages each kind of bond's median. The formation energy is from the elements' crystals and molecules, whose runs had their own cutoff and k-meshes, with no correction. The electrons' responses are plain r²SCAN's. The spectrum is of independent electrons on a finer mesh, with the empty bands raised by HSE06's shift. Tauc's line is fitted where α is 100,000 to 400,000 per cm. The index is at 1550 nm, from that spectrum alone. The index leaves out the defects' absorption, below the Tauc gap or under 0.25 eV in r²SCAN. A nearly gapless cell's index can be a fifth from the others'.", "check_against_measurements": {"summary": "Against measurements on chalcogenide films and glasses, this method's mean error, and its root-mean-square error in a change, were: density 3% low and 4% (32 cases, and 1 with no value); Young's modulus 14% low and 20% (32 cases); index 7% high and 11% (18 cases); dielectric constant κ 4% high and 24% (8 cases, and 2 with no value); Tauc gap 22% low and 29% (27 cases). Over amorphous materials of all sorts, they were 1% high and 2% for 50 bond lengths, and 1% high and 13% for 53 coordination numbers. Between like materials the Tauc gap did no better than predicting no change. There were too few cases to judge dielectric constant κ. No formation energy or thermal conductivity was compared.", "properties": {"density": {"bar": "met", "least_change_taken_as_resolved": "10%"}, "Young's modulus": {"bar": "missed, with an error in a change of 20%, against a bar of 13% and 44% for predicting no change", "least_change_taken_as_resolved": "22%"}, "refractive index": {"bar": "missed, with an error in a change of 11%, against a bar of 3.5% and 22% for predicting no change", "least_change_taken_as_resolved": "13%"}, "mean bond length": {"bar": "missed, with an error in a change of 2.7% among films, against a bar of 2% and 22% for predicting no change", "least_change_taken_as_resolved": "4%"}, "mean coordination number": {"bar": "missed, with an error in a change of 13% (15% among films), against a bar of 10% and 69% for predicting no change", "least_change_taken_as_resolved": "17%"}}, "failed": {"Tauc gap, between like materials": "an error in a change of 29%, against a bar of 9% and 24% for predicting no change"}}, "atoms_in_the_cell": {"Ge": 30, "Sb": 16, "Se": 6, "Te": 48}, "density_g_per_cm3": 5.661, "youngs_modulus_gpa": 26.061, "mean_coordination": 2.86, "mean_bond_length_angstrom": 2.797, "formation_energy_ev_per_atom": 0.026, "bulk_modulus_gpa": 20.347, "shear_modulus_gpa": 10.128, "failures": [], "structure_from_the_learned_potential": {"cubic_cell_side_angstrom": 14.538, "positions_angstrom": {"Ge": [[11.356, 10.452, 11.971], [8.287, 11.578, 10.277], [9.716, 13.908, 9.812], [13.37, 9.619, 2.687], [9.809, 10.047, 1.908], [4.858, 10.549, 11.364], [4.549, 5.089, 0.737], [3.652, 13.436, 1.325], [13.856, 4.158, 8.757], [0.596, 5.496, 3.324], [2.915, 3.672, 5.276], [2.443, 9.791, 6.088], [3.444, 3.831, 9.232], [9.359, 8.127, 9.121], [9.736, 11.163, 6.7], [6.862, 12.815, 3.856], [7.271, 0.655, 0.378], [9.731, 2.264, 2.668], [11.077, 1.144, 13.704], [12.047, 12.977, 2.83], [13.344, 8.563, 6.155], [9.596, 0.082, 5.74], [1.963, 7.839, 0.186], [10.44, 5.414, 10.329], [1.17, 11.867, 4.394], [3.425, 2.914, 1.592], [2.54, 13.964, 11.366], [13.41, 0.134, 10.83], [8.169, 4.352, 10.107], [9.461, 2.078, 9.756]], "Sb": [[2.021, 1.86, 12.316], [6.518, 3.19, 6.584], [0.063, 4.541, 13.881], [8.114, 7.995, 12.746], [7.265, 6.358, 2.388], [4.153, 13.344, 6.57], [2.304, 7.145, 8.848], [9.067, 4.259, 13.776], [13.102, 8.079, 10.277], [4.713, 14.283, 9.85], [11.347, 5.847, 2.75], [4.903, 9.672, 1.713], [12.496, 1.626, 7.17], [0.321, 11.378, 13.481], [5.996, 10.041, 7.47], [0.789, 1.112, 4.226]], "Se": [[12.987, 4.966, 4.52], [10.664, 10.253, 9.514], [12.038, 11.097, 1.06], [6.758, 9.378, 10.023], [9.082, 7.023, 0.556], [3.993, 2.421, 7.221]], "Te": [[4.474, 11.216, 4.74], [7.446, 3.194, 1.338], [1.15, 5.412, 6.995], [9.969, 14.355, 1.244], [6.738, 5.22, 12.13], [11.029, 8.51, 3.847], [7.067, 8.971, 3.416], [0.873, 8.927, 12.209], [3.037, 12.243, 13.341], [1.196, 2.225, 9.476], [3.586, 11.439, 8.618], [11.352, 13.279, 11.947], [3.485, 6.874, 2.419], [7.603, 12.685, 7.565], [3.674, 1.257, 3.709], [11.725, 13.561, 8.043], [8.579, 8.677, 6.595], [0.125, 5.765, 10.793], [0.431, 9.336, 8.287], [8.958, 10.79, 13.124], [6.262, 12.931, 11.804], [6.866, 5.497, 8.192], [11.54, 6.476, 8.169], [5.312, 8.694, 13.565], [5.303, 4.835, 4.658], [9.055, 5.15, 4.275], [11.067, 6.943, 12.352], [11.594, 3.422, 0.74], [1.274, 13.787, 6.452], [0.841, 8.18, 4.462], [11.684, 3.114, 10.836], [4.165, 7.799, 6.696], [4.289, 1.11, 14.386], [13.153, 11.206, 5.026], [0.768, 2.929, 1.617], [14.181, 0.692, 13.374], [0.369, 13.598, 2.337], [11.967, 1.02, 4.435], [7.438, 0.946, 4.205], [9.884, 2.687, 7.11], [14.079, 6.833, 1.044], [1.404, 10.349, 1.486], [2.772, 5.338, 13.266], [6.252, 12.359, 1.21], [8.505, 1.557, 12.649], [5.093, 2.394, 10.856], [9.471, 11.99, 4.044], [0.56, 12.646, 10.338]]}}, "structure_relaxed_by_dft": {"cubic_cell_side_angstrom": 14.653, "positions_angstrom": {"Ge": [[11.574, 10.646, 12.069], [8.391, 12.062, 9.901], [9.876, 14.144, 9.988], [13.299, 9.754, 2.847], [9.713, 9.996, 2.002], [4.902, 10.477, 11.412], [4.605, 5.21, 0.692], [3.664, 13.66, 1.279], [14.149, 4.178, 8.668], [0.648, 5.702, 3.417], [2.969, 3.626, 5.215], [2.48, 9.868, 6.252], [3.569, 3.839, 9.208], [9.535, 8.362, 9.344], [9.717, 11.336, 6.686], [6.83, 12.957, 3.957], [7.272, 0.669, 0.391], [9.751, 2.202, 2.743], [11.151, 1.151, 13.884], [11.982, 13.046, 2.899], [13.43, 8.587, 6.189], [9.59, 0.132, 6.003], [1.947, 7.866, 0.172], [10.619, 5.371, 10.483], [0.931, 11.972, 4.346], [3.53, 2.97, 1.548], [2.614, 14.055, 11.437], [13.556, 0.215, 10.902], [8.261, 4.471, 10.205], [9.436, 2.108, 9.928]], "Sb": [[2.178, 1.929, 12.222], [6.643, 3.432, 6.528], [14.631, 4.507, 14.106], [8.443, 8.067, 12.813], [7.338, 6.409, 2.41], [4.038, 13.359, 6.66], [2.307, 7.243, 8.983], [9.213, 4.255, 13.906], [13.224, 8.117, 10.368], [4.733, 14.327, 9.783], [11.545, 5.801, 2.851], [4.938, 9.803, 1.653], [12.597, 1.686, 7.218], [0.401, 11.416, 13.611], [5.982, 9.977, 7.663], [0.75, 1.041, 4.238]], "Se": [[13.168, 5.046, 4.678], [11.187, 10.26, 9.607], [11.968, 11.134, 1.175], [6.515, 9.117, 10.068], [9.222, 6.994, 0.578], [4.176, 2.511, 7.144]], "Te": [[4.132, 11.403, 4.615], [7.522, 3.204, 1.362], [1.306, 5.479, 7.03], [9.953, 14.447, 1.28], [6.878, 5.143, 12.306], [11.049, 8.469, 3.917], [6.979, 8.987, 3.55], [0.951, 8.95, 12.344], [3.094, 12.361, 13.461], [1.33, 2.176, 9.366], [3.512, 11.43, 8.661], [11.466, 13.491, 12.067], [3.5, 6.957, 2.409], [7.487, 12.937, 7.439], [3.727, 1.272, 3.671], [11.827, 13.772, 8.223], [8.663, 8.805, 6.777], [0.15, 5.704, 10.787], [0.369, 9.359, 8.38], [9.139, 10.803, 13.193], [6.417, 12.952, 11.604], [6.82, 5.599, 8.338], [11.534, 6.589, 8.32], [5.56, 8.759, 13.69], [5.256, 4.99, 4.561], [9.112, 5.16, 4.308], [11.298, 6.88, 12.529], [11.734, 3.334, 0.926], [1.104, 13.866, 6.457], [0.862, 8.341, 4.527], [11.709, 3.031, 10.988], [4.198, 7.851, 6.729], [4.386, 1.162, 14.4], [13.036, 11.266, 5.204], [0.875, 3.041, 1.69], [14.452, 0.966, 13.392], [0.213, 13.714, 2.293], [12.077, 1.031, 4.528], [7.554, 0.982, 4.311], [9.955, 2.693, 7.284], [14.16, 6.897, 1.067], [1.4, 10.32, 1.483], [2.733, 5.346, 13.389], [6.253, 12.494, 1.234], [8.601, 1.482, 12.806], [5.313, 2.302, 10.676], [9.414, 12.001, 4.004], [0.557, 12.778, 10.486]]}}, "run_times": ["melt and quench on a learned NEP in LAMMPS, and an anneal on PET-MAD-S 1.6, 6 runs (100 atoms): 755 to 1,022 s each on 4 vCPUs (Intel Xeon).", "r²SCAN+rVV10 relaxation in VASP, 6 runs (100 atoms): 658 to 2,408 s each on 16 vCPUs (AMD EPYC, Intel Xeon).", "r²SCAN response to a field in VASP, with no result, 2 runs: 84 to 155 s each on 16 vCPUs (AMD EPYC).", "r²SCAN+rVV10 elastic constants in VASP, 6 runs (100 atoms): 660 to 1,759 s each on 16 vCPUs (AMD EPYC, Intel Xeon).", "HSE06 levels in VASP, 4 runs (100 atoms): 155 to 289 s each on 16 vCPUs (AMD EPYC, Intel Xeon).", "r²SCAN optical spectrum in VASP, 4 runs (100 atoms): 432 to 1,335 s each on 16 vCPUs (AMD EPYC, Intel Xeon).", "r²SCAN response to a field in VASP, 2 runs (100 atoms): 1,760 to 3,249 s each on 16 vCPUs (AMD EPYC, Intel Xeon).", "r²SCAN+rVV10 force constants in VASP, 2 runs (100 atoms): 507 to 572 s each on 16 vCPUs (AMD EPYC, Intel Xeon)."]}